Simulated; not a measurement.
{"stack_from_the_bottom_up": "Cu(111) | Ti-terminated Ti5Si3(10-10)", "subject": "The electrical resistance and the adhesion of a clean, sharp join of two conductors, as at the floor of a via in a chip's wiring.", "series": ["Sharp joins with Cu(111) (what changes is the other conductor, and with it the match of the lattices)", "Sharp joins with Ti-terminated Ti5Si3(10-10) (what changes is the other conductor, and with it the match of the lattices)"], "method": {"structure": "Plane-wave PAW r²SCAN in our DFT code, at 0 K, with a smooth cutoff centred on 450 eV and no spin–orbit coupling. The slab has 184 atoms and 112 Å², with vacuum beyond it and a dipole correction. Its crystals share one plane lattice, at which each bulk was relaxed along the normal. Each lead's outer planes keep that bulk's spacing, and the upper ones move as one block. The rest was relaxed with 8 k-points in the plane and 0.2 eV of Gaussian smearing, with spin. The candidate forms were ranked without spin, and only the lowest few were tried with it.", "search": "The learned potentials PET-MAD-XS and PET-MAD proposed forms, in 360 relaxations and short anneals. Those varied each crystal's translation and twin, and the number of each lead's atoms at its face (by whole formula units), which come from or go to its bulk. 2 of 2 independent searches ended within 0.01 J/m² of PET-MAD's lowest. r²SCAN relaxed 6 forms, and the lowest that kept both leads' crystals whole is given. The faces, their terminations and orientation, and the repeat were chosen, and not searched. The interfaces were kept sharp, so mixing and reaction weren't tried.", "resistance": "Landauer transmission at zero bias between two semi-infinite perfect crystals, from plane-wave PAW DFT in our DFT code, in r²SCAN, PBEsol and LDA, all on one structure. The junction's potential comes from a slab of 428 atoms, with about 15 Å or more of each crystal, k-points that span 38 Å or more, a Gaussian smearing of 0.1 eV and no search for lower electronic states. Each crystal's potential comes from a bulk run of its own. The plane waves fade out smoothly around 450 eV in r²SCAN, 360 eV in PBEsol and 450 eV in LDA. The conductance per area, G, is averaged over the electrons' energies at 300 K, with the atoms at rest, and is summed over 50 inequivalent k-points in r²SCAN, on a fixed mesh of 12×8. With G₁ and G₂ the perfect crystals' ballistic conductances, the specific resistance is 1/G − (1/G₁ + 1/G₂)/2, a formula that takes the arriving electrons' directions to be randomised. G is both spins' sum, as if they mixed freely in the crystals. 1 fΩ m² is 10⁻¹⁵ Ω m².", "adhesion": "The work of adhesion parts two materials. A bare lead is left with a perfect, pure face, for which any atoms come from or go to its bulk. Each half keeps the stack's plane lattice, and was shaken and relaxed by r²SCAN, with no search for reconstructions. The energies are single points with 16 k-points and 0.15 eV of smearing, extrapolated to none, each with a search for lower electronic states, which tries other magnetic orders in r²SCAN only. PBEsol and RPBE use r²SCAN's structures, scaled evenly to their own mean volume of the two leads."}, "checks_and_errors": {"resistance": "This method missed its lab check. On sharp joins of 27 pairs of elemental metals, the main method differed from the resistances measured in cold, mostly sputtered multilayers by a factor of 1.8 on average, with 16 too high, and several off by over threefold. A magnet counted by a quarter of the sum of its two spins' resistances. Without the 4 pairs that mix most in those samples the mean factor was 1.6. Where two pairs' measurements differ by over 75%, it ordered them rightly 83% of the time. Through a layer of h-BN it was many orders of magnitude under the one measurement, whose transferred sheet may not have been in clean contact. We found no usable measurement for a conducting liner, a residue or a compound's join. As a second code, SIESTA with TBtrans repeated 88 of our smaller junctions in PBEsol, on the same structures and by the same formula. Of those, 53 had a liner or residue, and 81 were drawn at random. It gave no result on 2 more. It hadn't finished 2 more. Our DFT code's whole resistance differed from SIESTA's by a median 1.9%, and by at most 17%.", "adhesion": "Works of adhesion missed our lab check, on 12 similar pairs, nearly all with Cu. Clean cells at 0 K differed from the measurements, most of which were made hot, by 99% of their size on average (10 too high).", "our_tests_of_these_stacks": "In 12 stacks, longer leads with refined k-points moved the resistance by under 4%, but by 9% through graphene. In eight, denser k-points moved the work by under 1%. Relaxing 4 Å more of each lead moved the work by up to 3%, and the resistance by up to 4% in six joins and by 5, 9 and 21% through three crystalline films. In 12 joins drawn at random, a search of twice the effort from another seed found a form over 0.01 J/m² lower once, by 0.02 J/m². Another orientation can change both values far more. ", "limits": "A real join is often rough, mixed or contaminated. A small repeat has no widely spaced misfit dislocations, and fixes the crystals' orientation and strain."}, "layers_in_r²SCAN": {"lower Cu": {"crystal": "fcc", "surface_cells": 20, "principal_strains_in_the_plane_percent": [1.8, -0.3], "strain_along_the_normal_percent": -0.6}, "upper Ti5Si3": {"crystal": "Mn5Si3 type", "surface_cells": 3, "principal_strains_in_the_plane_percent": [0.3, -1.8], "strain_along_the_normal_percent": 0.6, "least_angle_between_its_closest_rows_and_those_of_the_crystal_below_deg": 3}, "atoms_added_to_the_lower_and_the_upper_lead's_perfect_face": [0, 0]}, "resistance": {"by_method": {"r²SCAN": {"specific_resistance_fOhm_m2": 3.15, "conductance_per_fOhm_m2": 0.1886, "perfect_crystal's_ballistic_conductance_per_fOhm_m2": {"lower Cu": 1.11, "upper Ti5Si3": 0.293}, "percent_of_channels_reflected": {"lower Cu": 83.0, "upper Ti5Si3": 35.7}, "percent_that_must_reflect_for_want_of_a_channel_at_the_same_wavevector_of_this_cell": {"lower Cu": 74.0, "upper Ti5Si3": 1.0}, "specific_resistance_by_spin_fOhm_m2": {"up": 6.28, "down": 6.29}, "change_in_the_resistance_on_every_other_k_point_percent": 3.6}, "PBEsol": {"specific_resistance_fOhm_m2": 3.1, "conductance_per_fOhm_m2": 0.1922, "perfect_crystal's_ballistic_conductance_per_fOhm_m2": {"lower Cu": 1.11, "upper Ti5Si3": 0.303}, "percent_of_channels_reflected": {"lower Cu": 82.7, "upper Ti5Si3": 36.5}, "percent_that_must_reflect_for_want_of_a_channel_at_the_same_wavevector_of_this_cell": {"lower Cu": 73.0, "upper Ti5Si3": 0.0}, "specific_resistance_by_spin_fOhm_m2": {"up": 6.21, "down": 6.21}, "change_in_the_resistance_on_every_other_k_point_percent": 2.1}, "LDA": {"specific_resistance_fOhm_m2": 3.09, "conductance_per_fOhm_m2": 0.1924, "perfect_crystal's_ballistic_conductance_per_fOhm_m2": {"lower Cu": 1.11, "upper Ti5Si3": 0.302}, "percent_of_channels_reflected": {"lower Cu": 82.7, "upper Ti5Si3": 36.4}, "percent_that_must_reflect_for_want_of_a_channel_at_the_same_wavevector_of_this_cell": {"lower Cu": 73.0, "upper Ti5Si3": 1.0}, "specific_resistance_by_spin_fOhm_m2": {"up": 6.17, "down": 6.17}, "change_in_the_resistance_on_every_other_k_point_percent": 1.3}}, "range_across_methods_as_percent_of_their_mean": 1.7, "what_it_adds_to_a_via_of_10_by_10_nm_in_r²SCAN_ohm": 31.5, "specific_resistance_if_the_join_scattered_every_electron_at_random_from_r²SCAN's_leads_fOhm_m2": 2.15, "spin": "r²SCAN's resistance is with spin, and with moments of up to 0.4 μB at or near the join. Without spin the same structure has 3.26 fΩ m² (4% more). PBEsol and LDA lost those moments, which may be an artefact of r²SCAN, so the value without spin is the one to compare across methods.", "r²SCAN_without_spin": {"specific_resistance_fOhm_m2": 3.26, "conductance_per_fOhm_m2": 0.1845, "perfect_crystal's_ballistic_conductance_per_fOhm_m2": {"lower Cu": 1.11, "upper Ti5Si3": 0.293}, "percent_of_channels_reflected": {"lower Cu": 83.4, "upper Ti5Si3": 37.1}, "percent_that_must_reflect_for_want_of_a_channel_at_the_same_wavevector_of_this_cell": {"lower Cu": 74.0, "upper Ti5Si3": 1.0}, "change_in_the_resistance_on_every_other_k_point_percent": 2.4}}, "adhesion": {"lower Cu | upper Ti5Si3": {"work_of_adhesion_J_m2": {"r²SCAN": 3.02, "PBEsol": 3.33, "RPBE": 2.45}, "work_functions_of_the_parted_faces_in_r²SCAN_eV": {"lower half": 4.82, "upper half": 3.6}}}, "other_low_forms": [{"r²SCAN_energy_over_the_given_form_J_m2": 0.019, "r²SCAN_specific_resistance_fOhm_m2": 3.18}], "bonds_and_charges_in_r²SCAN": {"lower Cu | upper Ti5Si3": {"spacing_of_the_two_first_layers_A": 2.01, "their_ranges_of_heights_A": [0.8, 0.04], "pairs_of_the_two_materials": {"Cu-Si": {"shortest_A": 2.42, "within_2.92_A": {"per_nm2": 5.3, "mean_A": 2.56}}, "Cu-Ti": {"shortest_A": 2.41, "within_3.32_A": {"per_nm2": 46.2, "mean_A": 2.86}}}, "atoms_at_the_interface": {"lower Cu": {"Cu": {"atoms": 20, "mean_hirshfeld_moment_muB": 0.0}}, "upper Ti5Si3": {"Ti": {"atoms": 6, "mean_hirshfeld_moment_muB": 0.02}}}}, "the leads' deeper relaxed planes": {"lower Cu": {"Cu": {"atoms": 40, "mean_hirshfeld_moment_muB": 0.0}}, "upper Ti5Si3": {"Si": {"atoms": 12, "mean_hirshfeld_moment_muB": 0.0}, "Ti": {"atoms": 18, "mean_hirshfeld_moment_muB": 0.0}}}}, "notes": ["In PBEsol and LDA: some or all of the moments that the run started with faded.", "The largest moment between the leads is 0.4 μB in r²SCAN, 0.0 μB in PBEsol and 0.0 μB in LDA.", "r²SCAN found moments of up to 1.3 μB in the stack and 1.3 μB in the upper half, counting the slab's far faces.", "PBEsol found moments of up to 0.9 μB in the stack and 0.9 μB in the upper half, counting the slab's far faces.", "RPBE found moments of up to 1.1 μB in the stack and 1.1 μB in the upper half, counting the slab's far faces."], "structure": {"about": "The relaxed slab. Its first 40 atoms and its next 36 are perfect crystal, which the lower and the upper lead continue.", "cell_A": [[8.8944, 0.0, 0.0], [-0.1748, 12.6417, 0.0], [0.0, 0.0, 34.0]], "atoms_A": [["Cu", 2.971, 5.132, 8.553], ["Cu", 5.177, 6.396, 8.553], ["Cu", 7.383, 7.66, 8.553], ["Cu", 0.694, 8.924, 8.553], ["Cu", 2.901, 10.188, 8.553], ["Cu", 5.107, 11.453, 8.553], ["Cu", 7.488, 0.075, 8.553], ["Cu", 0.799, 1.339, 8.553], ["Cu", 3.005, 2.603, 8.553], ["Cu", 5.212, 3.868, 8.553], ["Cu", 7.418, 5.132, 8.553], ["Cu", 0.729, 6.396, 8.553], ["Cu", 2.936, 7.66, 8.553], ["Cu", 5.142, 8.924, 8.553], ["Cu", 7.348, 10.188, 8.553], ["Cu", 0.66, 11.453, 8.553], ["Cu", 3.04, 0.075, 8.553], ["Cu", 5.247, 1.339, 8.553], ["Cu", 7.453, 2.603, 8.553], ["Cu", 0.764, 3.868, 8.553], ["Cu", 3.713, 6.415, 6.5], ["Cu", 5.919, 7.679, 6.5], ["Cu", 8.125, 8.943, 6.5], ["Cu", 1.437, 10.207, 6.5], ["Cu", 3.643, 11.471, 6.5], ["Cu", 6.024, 0.094, 6.5], ["Cu", 8.23, 1.358, 6.5], ["Cu", 1.542, 2.622, 6.5], ["Cu", 3.748, 3.886, 6.5], ["Cu", 5.954, 5.151, 6.5], ["Cu", 8.16, 6.415, 6.5], ["Cu", 1.472, 7.679, 6.5], ["Cu", 3.678, 8.943, 6.5], ["Cu", 5.884, 10.207, 6.5], ["Cu", 8.09, 11.471, 6.5], ["Cu", 1.577, 0.094, 6.5], ["Cu", 3.783, 1.358, 6.5], ["Cu", 5.989, 2.622, 6.5], ["Cu", 8.195, 3.886, 6.5], ["Cu", 1.507, 5.151, 6.5], ["Ti", 8.573, 1.6, 23.163], ["Ti", 2.586, 5.814, 23.163], ["Ti", 5.492, 10.028, 23.163], ["Ti", 8.509, 4.791, 23.163], ["Ti", 2.521, 9.004, 23.163], ["Ti", 5.603, 0.577, 23.163], ["Ti", 5.547, 5.302, 23.679], ["Ti", 8.454, 9.516, 23.679], ["Ti", 2.641, 1.088, 23.679], ["Ti", 4.094, 3.195, 23.685], ["Ti", 7.001, 7.409, 23.685], ["Ti", 1.013, 11.623, 23.685], ["Si", 6.65, 2.967, 24.07], ["Si", 0.662, 7.181, 24.07], ["Si", 3.569, 11.395, 24.07], ["Si", 1.538, 3.424, 24.07], ["Si", 4.445, 7.637, 24.07], ["Si", 7.351, 11.851, 24.07], ["Si", 0.75, 0.86, 25.474], ["Si", 3.656, 5.074, 25.474], ["Si", 6.563, 9.288, 25.474], ["Si", 7.439, 5.531, 25.474], ["Si", 1.451, 9.744, 25.474], ["Si", 4.532, 1.317, 25.474], ["Ti", 7.088, 1.088, 25.858], ["Ti", 1.1, 5.302, 25.858], ["Ti", 4.007, 9.516, 25.858], ["Ti", 8.541, 3.195, 25.865], ["Ti", 2.554, 7.409, 25.865], ["Ti", 5.46, 11.623, 25.865], ["Ti", 5.58, 3.707, 26.381], ["Ti", 8.486, 7.921, 26.381], ["Ti", 2.498, 12.135, 26.381], ["Ti", 2.609, 2.684, 26.381], ["Ti", 5.515, 6.897, 26.381], ["Ti", 8.422, 11.111, 26.381], ["Cu", 0.675, 1.26, 15.253], ["Cu", 3.006, 2.619, 14.456], ["Cu", 5.17, 3.809, 14.455], ["Cu", 7.454, 5.129, 15.235], ["Cu", 0.787, 6.427, 14.791], ["Cu", 2.982, 7.608, 14.641], ["Cu", 5.066, 8.816, 14.78], ["Cu", 7.194, 10.058, 14.871], ["Cu", 0.638, 11.489, 14.571], ["Cu", 2.955, 0.167, 14.464], ["Cu", 5.073, 1.3, 15.251], ["Cu", 7.325, 2.548, 14.823], ["Cu", 0.805, 3.816, 14.816], ["Cu", 3.06, 5.081, 15.244], ["Cu", 5.146, 6.247, 14.476], ["Cu", 7.273, 7.571, 14.616], ["Cu", 0.684, 8.969, 14.796], ["Cu", 2.809, 10.185, 14.805], ["Cu", 4.896, 11.386, 14.675], ["Cu", 7.134, 12.58, 14.803], ["Cu", 1.442, 2.567, 12.648], ["Cu", 3.694, 3.898, 12.541], ["Cu", 5.985, 5.088, 12.555], ["Cu", 8.152, 6.334, 12.71], ["Cu", 1.425, 7.655, 12.674], ["Cu", 3.63, 8.928, 12.652], ["Cu", 5.826, 10.154, 12.687], ["Cu", 7.993, 11.415, 12.671], ["Cu", 1.486, 0.084, 12.564], ["Cu", 3.79, 1.344, 12.541], ["Cu", 5.986, 2.524, 12.621], ["Cu", 8.153, 3.839, 12.794], ["Cu", 1.49, 5.099, 12.748], ["Cu", 3.637, 6.363, 12.591], ["Cu", 5.863, 7.652, 12.586], ["Cu", 8.086, 8.915, 12.705], ["Cu", 1.401, 10.164, 12.634], ["Cu", 3.563, 11.429, 12.582], ["Cu", 5.938, 0.05, 12.71], ["Cu", 8.187, 1.283, 12.798], ["Cu", 2.206, 3.866, 10.594], ["Cu", 4.456, 5.141, 10.561], ["Cu", 6.673, 6.397, 10.586], ["Cu", -0.049, 7.654, 10.628], ["Cu", 2.161, 8.914, 10.594], ["Cu", 4.374, 10.174, 10.592], ["Cu", 6.561, 11.44, 10.616], ["Cu", 0.034, 0.068, 10.6], ["Cu", 2.265, 1.346, 10.575], ["Cu", 4.494, 2.612, 10.562], ["Cu", 6.71, 3.838, 10.591], ["Cu", -0.007, 5.108, 10.647], ["Cu", 2.172, 6.383, 10.605], ["Cu", 4.391, 7.662, 10.583], ["Cu", 6.625, 8.928, 10.601], ["Cu", -0.082, 10.181, 10.612], ["Cu", 2.112, 11.448, 10.568], ["Cu", 4.521, 0.06, 10.574], ["Cu", 6.727, 1.304, 10.619], ["Cu", 0.002, 2.584, 10.638], ["Ti", 5.59, 3.688, 16.827], ["Ti", 8.486, 7.821, 16.802], ["Ti", 2.529, 12.13, 16.784], ["Ti", 5.485, 6.908, 16.788], ["Ti", 8.434, 11.209, 16.8], ["Ti", 2.59, 2.696, 16.826], ["Ti", 2.504, 7.388, 17.085], ["Ti", 5.523, 11.645, 17.092], ["Ti", 8.536, 3.195, 17.127], ["Ti", 1.06, 5.263, 17.153], ["Ti", 4.015, 9.528, 17.14], ["Ti", 7.12, 1.125, 17.153], ["Si", 3.622, 5.089, 17.622], ["Si", 6.574, 9.308, 17.474], ["Si", 0.769, 0.897, 17.641], ["Si", 7.413, 5.493, 17.634], ["Si", 1.454, 9.725, 17.473], ["Si", 4.558, 1.295, 17.629], ["Si", 6.681, 2.967, 19.022], ["Si", 0.677, 7.159, 19.011], ["Si", 3.639, 11.407, 18.985], ["Si", 4.38, 7.635, 18.985], ["Si", 7.346, 11.878, 19.011], ["Si", 1.505, 3.427, 19.02], ["Ti", 4.093, 3.196, 19.372], ["Ti", 6.977, 7.429, 19.334], ["Ti", 1.043, 11.603, 19.334], ["Ti", 5.531, 5.308, 19.384], ["Ti", 8.457, 9.517, 19.343], ["Ti", 2.653, 1.086, 19.387], ["Ti", 2.563, 5.81, 19.943], ["Ti", 5.507, 10.011, 19.881], ["Ti", 8.57, 1.604, 19.944], ["Ti", 8.511, 4.791, 19.94], ["Ti", 2.513, 9.026, 19.884], ["Ti", 5.629, 0.582, 19.946], ["Ti", 4.725, 7.431, 21.524], ["Ti", 7.646, 11.629, 21.535], ["Ti", 1.831, 3.199, 21.54], ["Ti", 6.356, 3.193, 21.541], ["Ti", 0.369, 7.404, 21.534], ["Ti", 3.289, 11.603, 21.524], ["Si", 6.912, 5.935, 21.529], ["Si", 0.93, 10.132, 21.521], ["Si", 4.013, 1.703, 21.537], ["Si", 4.175, 4.69, 21.537], ["Si", 7.085, 8.901, 21.52], ["Si", 1.276, 0.456, 21.53]]}, "run_times": ["r²SCAN relaxation of a bulk crystal, in our DFT code (1 atoms): 5 s on 8 vCPUs (AMD EPYC).", "r²SCAN relaxation of a bulk crystal, in our DFT code (16 atoms): 15 s on 16 vCPUs (AMD EPYC).", "r²SCAN relaxation of the bulk crystals on their common plane lattice, in our DFT code (16 atoms): 70 s on 16 vCPUs (AMD EPYC).", "search for the stack's forms with the learned potentials PET-MAD-XS and PET-MAD, 2 runs (184 atoms): 1,130 to 1,161 s each on 16 vCPUs (AMD EPYC).", "r²SCAN relaxation of the stack, in our DFT code, 6 runs (182 to 185 atoms): 361 to 1,240 s each on 32 vCPUs (AMD EPYC, Intel Xeon).", "r²SCAN single point of a strained bulk crystal, in our DFT code (1 atoms): 286 s on 16 vCPUs (Intel Xeon).", "r²SCAN single point, in our DFT code, 4 runs (184 atoms): 297 to 882 s each on one H100.", "r²SCAN relaxation of the stack, in our DFT code, 2 runs (184 atoms): 59 to 63 s each on one H100.", "r²SCAN relaxation of one of the parted halves, in our DFT code, 2 runs (84 to 100 atoms): 86 to 158 s each on 16 vCPUs (AMD EPYC).", "r²SCAN single point, in our DFT code, 2 runs (84 to 100 atoms): 1,076 to 2,286 s each on 16 vCPUs (AMD EPYC).", "PBEsol relaxation of a bulk crystal, in our DFT code (1 atoms): 5 s on 8 vCPUs (AMD EPYC).", "PBEsol relaxation of a bulk crystal, in our DFT code (16 atoms): 19 s on 16 vCPUs (AMD EPYC).", "PBEsol single point, in our DFT code (100 atoms): 433 s on 16 vCPUs (AMD EPYC).", "RPBE relaxation of a bulk crystal, in our DFT code (1 atoms): 5 s on 8 vCPUs (AMD EPYC).", "RPBE relaxation of a bulk crystal, in our DFT code (16 atoms): 22 s on 16 vCPUs (AMD EPYC).", "RPBE single point, in our DFT code (100 atoms): 896 s on 16 vCPUs (Intel Xeon).", "r²SCAN relaxation of one of the parted halves, in our DFT code (84 atoms): 712 s on 32 vCPUs (AMD EPYC).", "r²SCAN single point, in our DFT code (84 atoms): 1,150 s on 32 vCPUs (AMD EPYC).", "PBEsol single point, in our DFT code (84 atoms): 127 s on 32 vCPUs (AMD EPYC).", "RPBE single point, in our DFT code (84 atoms): 355 s on 32 vCPUs (AMD EPYC 9755).", "PBEsol single point, in our DFT code (184 atoms): 40 s on one H100.", "RPBE single point, in our DFT code (184 atoms): 49 s on one H100.", "r²SCAN transmission in our DFT code, 3 runs (428 atoms): 347 to 977 s each on one H100.", "PBEsol transmission in our DFT code (428 atoms): 593 s on one H100.", "LDA transmission in our DFT code (428 atoms): 721 s on one H100."]}